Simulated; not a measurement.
{"formula": "La6Bi3SbSe2", "space_group": "C2/m", "property": "orbital make-up of the electronic states", "method": {"name": "r²SCAN+rVV10, with Löwdin's projections of the states", "program": "our DFT code", "known_error": "In our tests on 61 crystals, our DFT code and VASP agreed within 0.05 eV on a centre and 1 point on a share nine times in ten, but another choice of orbitals often changes a share by 10 to 60% of itself, and typically moves a centre by 0.1 eV, or by 0.3 for an early metal's d and 0.7 for a metal's p."}, "notes": ["Our DFT code projects the states on free atoms' orbitals, made orthogonal by Löwdin's method, and our own script averages over energy, so counts and shares are approximate.", "A shell's centre is the mean energy of the middle 80% of its filled states, over all its element's atoms, and its marks are the means around their 10% and 90% points. Its count includes its share of the bonds, so a formally empty shell has one too.", "Energies are from the Fermi level, and states are counted down to −12 eV, or −17 for La 5d, Bi 6s, Bi 6p, Sb 5s, Sb 5p and Se 4p. A shell may have gaps between its marks, so its centre is a mean and needn't be a level. Weight in a distant band can pull a mark far out, and the centre too.", "Densities of states are of both spins, and are converged to about 5%, except beside narrow peaks and in dips. Those at the Fermi level are averaged over about 0.1 eV, so beside a steep edge they take in its tail.", "The rest of the states lies in shells that aren't named, such as most elements' outer s, or in no orbital, as between the atoms. Most metals' empty p shells aren't projected on, so their neighbours' counts and shares take in part of that weight.", "The d shell of La is wide enough to take in part of the neighbours' states, so its weight in the filled states and at the Fermi level can be too high.", "The f shell of La is empty in the free atom, so its count is mixed in from other states, and its weight in the filled states and at the Fermi level depends much on the projection.", "These states are calculated without spin–orbit coupling, which would split Bi 6p, Sb 5p and Se 4p."], "values": {"filled_shells": {"La 5d": {"electrons_per_atom": 2.0, "centre_eV": null, "lower_mark_eV": null, "upper_mark_eV": -0.7}, "La 4f": {"electrons_per_atom": 0.2, "centre_eV": -1.92, "lower_mark_eV": -4.5, "upper_mark_eV": -0.3}, "Bi 6s": {"electrons_per_atom": 1.6, "centre_eV": -10.77, "lower_mark_eV": -10.9, "upper_mark_eV": -10.6}, "Bi 6p": {"electrons_per_atom": 3.7, "centre_eV": -2.23, "lower_mark_eV": -3.2, "upper_mark_eV": -1.5}, "Sb 5s": {"electrons_per_atom": 1.5, "centre_eV": -9.28, "lower_mark_eV": -9.3, "upper_mark_eV": -9.1}, "Sb 5p": {"electrons_per_atom": 3.7, "centre_eV": -2.51, "lower_mark_eV": -3.2, "upper_mark_eV": -1.5}, "Se 4p": {"electrons_per_atom": 4.6, "centre_eV": -4.24, "lower_mark_eV": -4.6, "upper_mark_eV": -3.3}}, "states_at_the_fermi_level_per_eV_per_atom": 0.38, "mean_states_per_eV_per_atom_in_ranges_from_the_fermi_level": {"−1.5 to 0 eV": 0.22, "−0.3 to 0 eV": 0.3, "0 to 0.3 eV": 0.48, "0 to 1.5 eV": 1.16}, "shares_at_the_fermi_level_percent": {"La 5d": 72, "La 4f": 13, "Bi 6p": 6, "Sb 5p": 2, "Se 4p": 2, "the rest": 4}, "states_at_the_fermi_level_per_eV_per_atom_of_its_element": {"La 5d": 0.55, "La 4f": 0.1, "Bi 6s": 0.002, "Bi 6p": 0.095, "Sb 5s": 0.003, "Sb 5p": 0.087, "Se 4p": 0.044}}, "structure": {"cell": {"a": 7.885, "b": 13.663, "c": 7.868, "beta": 109.54}, "sites": [["La", "4i", 0.2408, 0, 0.738], ["La", "8j", 0.2495, 0.3308, 0.7408], ["Bi", "2a", 0, 0, 0], ["Bi", "4g", 0, 0.3358, 0], ["Sb", "2d", 0, 0.5, 0.5], ["Se", "4h", 0, 0.1669, 0.5]], "relaxed_in": "r²SCAN+rVV10", "starting_structure": "a calculated one from the Alexandria database"}, "ground_state": {"method": "r²SCAN+rVV10", "program": "our DFT code", "energy_above_hull_meV_per_atom": 12, "magnetic_order": "none"}, "notes_on_the_results": {"notes": ["Part of La 5d lies far down, among the s bands, which pull its lower mark down to −7.8 eV, and can pull its centre too, which comes out at −2.73 eV, so neither is given as a value.", "Within 1.5 eV of the Fermi level the density of states, per eV and atom and averaged over about 0.1 eV, is highest (6.72) at the upper end of that range. Within 1.5 eV of the Fermi level it is lowest (0.041) at −0.90 eV."]}, "run_times": {"this_property": ["Our DFT code, r²SCAN+rVV10 single point with density of states (12 atoms, 180 k-points, 900-point k-mesh for the density of states): 83 s on 16 vCPUs (AMD EPYC)."]}}